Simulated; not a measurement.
{"formula": "Tm2CdS4", "space_group": "Fd-3m", "property": "relaxed structure and ground state", "method": {"name": "PBEsol", "program": "our DFT code", "in_general": "The crystal is relaxed with density functional theory in our DFT code, a plane-wave PAW code, using PBEsol, a GGA functional, with spin. DFT starts from a learned potential's guess (PET-MAD or PET-OMat) where that lies near the starting structure, and from the starting structure too where the guess goes far. A few collinear magnetic orders are tried wherever a moment survives, and the relaxation keeps the starting symmetry unless such an order lowers it. All this is at 0 K, for perfectly ordered crystals, without zero-point energy, spin–orbit coupling, a Hubbard U or long-range dispersion forces.", "caveats": ["Tm's empty 4f level may really lie below the conduction band, and narrow the gap.", "Holding 4f in the core can leave false steps in formation energy against La and Lu, which keep it in the valence. We haven't measured them in PBEsol. A frozen 4f shell overstates the lanthanides' contraction. In our r²SCAN tests against measured cells, insulators' volumes were typically 2% too large with Pr or Nd and 1 to 2% too small with Dy to Tm, against 0.5% too large with Y, La or Lu.", "Our PAW files hold the 4f electrons of Tm in the core, as those of a trivalent ion, so its 4f moments and levels are left out unless a method treats that shell by name."]}, "notes": ["Tm is calculated as trivalent, with its 4f electrons held in the core, so their moment and levels are left out. Its PAW file is pslibrary's, regenerated by Quantum ESPRESSO 7.5's atomic code with an added f projector that was set by agreement with VASP.", "Holding 4f in the core can leave false steps in formation energy against La and Lu, which keep it in the valence. We haven't measured them in PBEsol. A frozen 4f shell overstates the lanthanides' contraction. In our r²SCAN tests against measured cells, insulators' volumes were typically 2% too large with Pr or Nd and 1 to 2% too small with Dy to Tm, against 0.5% too large with Y, La or Lu. Tm's empty 4f level may really lie below the conduction band, and narrow the gap."], "structure": {"origin_choice": 2, "cell": {"a": 11.015}, "sites": [["Tm", "16c", 0, 0, 0], ["Cd", "8b", 0.375, 0.375, 0.375], ["S", "32e", 0.2424, 0.2424, 0.2424]], "relaxed_in": "PBEsol", "starting_structure": "a calculated one from the Materials Project", "before_relaxation": {"space_group": "Fd-3m", "origin_choice": 2, "cell": {"a": 11.115}, "sites": [["Tm", "16c", 0, 0, 0], ["Cd", "8b", 0.375, 0.375, 0.375], ["S", "32e", 0.242, 0.242, 0.242]]}}, "values": {"volume_Å3_per_atom": 23.87, "density_g_per_cm3": 5.75, "formation_energy_eV_per_atom": -1.704, "band_gap_eV": 1.01, "least_direct_gap_eV": 1.01, "magnetic_order_without_4f_moments": "none"}, "notes_on_the_results": {"notes": ["Relaxed Tm₂CdS₄: space group Fd-3m, 14 atoms in the primitive cell, 23.87 Å³ per atom, 5.75 g/cm³", "Neighbours: Tm has 6 S at 2.67 Å [TmS₆ octahedron, angles 86 to 94°]. Cd has 4 S at 2.53 Å [CdS₄ tetrahedron]. S has 1 Cd at 2.53 Å and 3 Tm at 2.67 Å. The shortest Tm–Tm distance is 3.89 Å.", "Formation energy: −1.704 eV per atom, from hcp Tm (space group P6_3/mmc), hcp Cd (space group P6_3/mmc) and orthorhombic S₈ (space group Fddd).", "Magnetism: no moments survive from a start with parallel spins. Tm's 4f moment is left out, since its 4f electrons are held in the core.", "Band gap (PBEsol): 1.01 eV, direct, at Γ."]}, "run_times": {"this_calculation": ["The learned potential PET-OMat, first guess at the structure, which DFT may not use (14 atoms): 7 s on 4 vCPUs (AMD EPYC).", "Our DFT code, PBEsol single point, 2 runs (14 atoms): 4 s (5×5×5 k-mesh) and 7 s (3×3×3 k-mesh, spin-polarised) on 4 vCPUs (AMD EPYC).", "Our DFT code, PBEsol relaxation (14 atoms, 3×3×3 k-mesh, 5 steps): 15 s on 4 vCPUs (AMD EPYC).", "Our DFT code, PBEsol single point with band energies, 2 runs (14 atoms, 3×3×3 k-mesh): 4 s (bands at 20 k-points) and 4 s (bands at 2 k-points) on 4 vCPUs (AMD EPYC).", "Together these used 2.7 vCPU-minutes."]}}